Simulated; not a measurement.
{"formula": "La3RhIrPtSn3", "space_group": "P-6", "property": "Mössbauer parameters", "of": {"nucleus": "193Ir"}, "method": {"name": "r²SCAN", "program": "dft", "known_error": "These runs use's own PAW data, which differ from the ground state's."}, "notes": ["Spin–orbit coupling is left out, which can move the gradients at and beside Ir, Pt and Sn. In our tests it moved some heavy elements' by next to nothing, and Bi's in Bi₂Se₃ by over half."], "values": {"sites": {"Ir": {"isomer_shift_mm_per_s": 1.09, "quadrupole_splitting_mm_per_s": 7.21, "Vzz_1e21_V_per_m2": 46.7, "asymmetry": 0, "Vzz_axis": "along c"}}}, "structure": {"cell": {"a": 7.591, "c": 4.209}, "sites": [["La", "3j", 0.0061, 0.4202, 0], ["Rh", "1a", 0, 0, 0], ["Ir", "1d", "1/3", "2/3", 0.5], ["Pt", "1f", "2/3", "1/3", 0.5], ["Sn", "3k", 0.0031, 0.7577, 0.5]], "relaxed_in": "r²SCAN", "starting_structure": "a calculated one from the Open Quantum Materials Database"}, "ground_state": {"method": "r²SCAN", "program": "dft", "energy_above_hull_meV_per_atom": 0, "magnetic_order": "none"}, "notes_on_the_results": {"notes": ["The parameters are for atoms at rest. Velocities are for the γ ray of 73 keV. The splitting has the sign of eQVzz, for the ground level's tabulated quadrupole moment Q of +751 mb (Stone, IAEA, INDC(NDS)-0833, 2021).", "By Löwdin's projections in the DFT code, Ir's d orbitals hold 8.15 electrons, and dxy + dx²−y² − (dxz + dyz)/2 − dz² is +0.01, with z along the axis of Vzz. These counts move charge from anions to cations, so they compare only between sites with like neighbours, and to about 0.03 electron. A positive imbalance makes Vzz more positive, but uneven p orbitals, which aren't counted, often outweigh it.", "The isomer shift is against Ir metal, from the density at the nucleus by a straight line that is fitted to the measured shifts of 7 sites. So few sites make the known error itself unsure, and five of them are complex ions, which we calculated in salts of our own choice."]}, "run_times": {"this_property": ["r²SCAN single point with electric field gradients (9 atoms, 2,420 k-points): 5.6 min on 4 vCPUs (Intel Xeon).", "r²SCAN single point with electric field gradients on a coarser k-mesh as a check (9 atoms, 1,125 k-points): 2.9 min on 4 vCPUs (Intel Xeon).", "r²SCAN single point (9 atoms, 588 k-points): 49 s on 4 vCPUs (AMD EPYC).", "Together these used 37 vCPU-minutes."]}}